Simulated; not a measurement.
{"material": "WGe₂ on ZnSe(001)", "family": "semiconductors under one contact", "design": {"semiconductor": "ZnSe", "face": "(001)", "contact": "WGe2"}, "name": "WGe₂ on ZnSe(001)", "semiconductor": "ZnSe", "semiconductor_face": "(001)", "contact": "WGe2", "contact_structure": "MoSi₂ type", "contact_space_group": "I4/mmm", "spin": "none, so any magnetic order is left out", "terminating_element": null, "segregated_element": null, "method": "Periodic cells of alternating semiconductor and contact, each with two interfaces and its own orientation of the contact, which takes the strain. The learned potential PET-MAD chose each cell's endings and arrangement. Our DFT code then relaxed all but the semiconductor's middle in r²SCAN (PAW, 480 eV). A barrier joins r²SCAN's Fermi level to the bulk's HSE06 band edges through the electrostatic potential in that middle, with spin–orbit coupling in the valence edge. It and the interface energy are means of the cell's two interfaces. The interface energy is against the bulk semiconductor and the strained contact, whose strain energy is the learned potential's, at the chemical potentials given, which are in the middle of any range that is left free, and against the pure element for any added atoms. That with no reservoir has each cell at the potentials that favour it least, of those that the two crystals allow. A relaxation has settled once its forces are under 0.12 eV/Å and the next step promises under 0.03 eV, or once they are under 0.35 eV/Å and two steps have gained under 0.03 eV.", "check_against_measurements": {"summary": "The calculated electron barriers were compared with 84 published values, for cleanly laid metals and a few silicides on 16 semiconductors, and their difference between two semiconductors under one contact was 0.42 eV off (root mean square), or 0.38 eV without two partly finished cases. Diamond, SiC, GaN and ZnO were then set aside, as their barriers had been 0.6 to 1.2 eV off in separate checks of changing the contact, and on the other eleven it was 0.30 eV off, against 0.58 eV for predicting none, with barriers that were 0.16 eV too low on average, and nearly 0.4 eV on ZnS, ZnTe and CdTe. The difference between two contacts on one III–V crystal was worse than predicting none, and so was that between two nitrides or other such compounds on Si or Ge. On Ge, counting a later comparison, six of the seven contacts that were calculated under 0.35 eV measure 0.49 to 0.60. The ordered alloys, InAs, GaSb, AlSb, AlP, BP, BAs, BeTe, CdSe, the polar faces of CdS, compound contacts on any of these but Si and Ge, hole barriers, interface energies and the effect of changing the face are unchecked.", "properties": {"electron barrier": {"bar": "missed, with an error in a change of 0.42 eV, against a bar of 0.40 and 1.50 for predicting no change, once two partly finished cases are counted", "least_change_taken_as_resolved": "0.45 eV"}}, "failed": {"a barrier's change between two contacts on one III–V crystal": "an error in a change of 0.22 eV, against a bar of 0.40 and 0.17 for predicting no change", "a barrier's change between two nitrides or other such compounds on Si or Ge": "an error in a change of 0.36 eV, against a bar of 0.40 and 0.26 for predicting no change"}}, "notes": ["every interface is clean and at 0 K; the search lets the outer 3 to 4 Å of each crystal mix, which for a reactive metal can take up most or all of the contact, as that may be only 11 Å thick", "the search is short and can miss the lowest arrangement, and the barriers have no image lowering or band bending", "the k-mesh is shifted to leave out the zone's centre, so states at a band's very edge aren't sampled; a negative barrier means that the Fermi level lies in the band, and its size is rough", "VASP supplied the band edges' small steps from the k-mesh to the true extrema, and the spin–orbit shift"], "caution": "Some of these results are doubtful; see the notes after them.", "electron_barrier_eV": 1.19, "hole_barrier_eV": 1.1, "hse06_band_gap_eV": 2.29, "interface_energy_J_per_m2": 1.48, "interface_energy_with_no_reservoir_J_per_m2": 1.93, "values_are": "means over the cells", "cells_without_a_result": 0, "barrier_standard_error_eV": 0.21, "barrier_standard_error_is": "from the difference between a cell's two interfaces", "chemical_potentials_against_the_elements_eV": {"Zn": -0.85, "Se": -0.85, "W": 0.13, "Ge": 0.13}, "cells": [{"contact_face": "(110)", "contact_strains_percent": [2.0, -1.7], "area_angstrom2": 96.3, "formula": "Ge61Se53W30Zn48", "electron_barrier_eV": 1.26, "hole_barrier_eV": 1.03, "interface_energy_J_per_m2": 1.53, "rough_electron_barriers_at_the_semiconductors_upper_and_lower_faces_from_the_field_in_its_middle_eV": [1.68, 0.85], "k_mesh": [4, 2, 1], "largest_force_eV_per_angstrom": 0.274, "relaxation_settled": true, "thickest_mixed_layer_angstrom": 0.0, "contact_atoms": 91, "contact_atoms_over_3.6_angstrom_from_the_semiconductors": 60, "structure_from_the_learned_potential": {"lattice_angstrom": [[-8.015, 0.0, 0.0], [-4.007, -12.022, 0.0], [2.046, -1.292, 39.514]], "species": ["Ge", "Ge", "Ge", "Ge", "Ge", "Ge", "Ge", "Ge", "Ge", "Ge", "W", "W", "W", "W", "W", "W", "W", "W", "W", "W", "Ge", "Ge", "Ge", "Ge", "Ge", "Ge", "Ge", "Ge", "Ge", "Ge", "Se", "Se", "Se", "Se", "Se", "Zn", "Zn", "Zn", "Zn", "Zn", "Zn", "Se", "Se", "Se", "Se", "Se", "Se", "Zn", "Zn", "Zn", "Zn", "Zn", "Zn", "Se", "Se", "Se", "Se", "Se", "Se", "Zn", "Zn", "Zn", "Zn", "Zn", "Zn", "Se", "Se", "Se", "Se", "Se", "Se", "Zn", "Zn", "Zn", "Zn", "Zn", "Zn", "Se", "Se", "Se", "Se", "Se", "Se", "Zn", "Zn", "Zn", "Zn", "Zn", "Zn", "Se", "Se", "Se", "Se", "Se", "Se", "Zn", "Zn", "Zn", "Zn", "Zn", "Zn", "Se", "Se", "Se", "Se", "Se", "Se", "Zn", "Zn", "Zn", "Zn", "Zn", "Zn", "Se", "Se", "Se", "Se", "Se", "Se", "Zn", "Zn", "Zn", "Zn", "Zn", "Zn", "Se", "Se", "Se", "Se", "Se", "Se", "Ge", "Ge", "Ge", "Ge", "Ge", "Ge", "Ge", "Ge", "Ge", "Ge", "W", "W", "W", "W", "Ge", "W", "W", "W", "Ge", "W", "W", "W", "Ge", "Ge", "Ge", "Ge", "Ge", "Ge", "Ge", "Ge", "Ge", "Ge", "Ge", "Ge", "Ge", "Ge", "Ge", "Ge", "Ge", "Ge", "Ge", "W", "W", "W", "W", "W", "Ge", "Ge", "Ge", "Ge", "Ge", "Ge", "Ge", "Ge", "Ge", "Ge", "W", "W", "W", "W", "W"], "cartesian_positions_angstrom": [[-3.334, -8.038, -16.144], [-8.653, -7.993, -16.141], [-4.651, -10.413, -16.131], [-7.338, -0.841, -16.116], [-7.335, -5.617, -16.113], [-8.663, -3.201, -16.101], [-7.342, -10.453, -16.115], [-4.646, -5.58, -16.108], [-4.651, -0.801, -16.086], [-3.321, -3.218, -16.079], [-5.995, -8.017, -16.194], [-1.99, -5.61, -16.205], [-10.002, -10.426, -16.189], [-1.989, -0.806, -16.192], [-5.989, -3.207, -16.188], [-8.005, -6.782, -13.89], [-3.993, -9.242, -13.893], [-8.005, -2.02, -13.868], [-7.998, -11.59, -13.847], [-3.984, -4.446, -13.838], [-2.628, -6.799, -13.809], [-9.358, -9.222, -13.793], [-10.646, -11.608, -13.788], [-5.345, -11.664, -13.783], [-6.653, -9.149, -13.782], [-5.341, -6.88, -13.772], [-9.351, -4.411, -13.724], [-6.644, -4.357, -13.746], [-5.328, -2.071, -13.686], [-2.662, -1.936, -13.68], [-4.006, -9.443, -11.36], [-8.025, -6.605, -11.352], [-8.004, -1.704, -11.301], [-4.004, -4.936, -11.278], [-8.023, -11.137, -11.281], [-6.06, -10.08, -10.147], [-5.965, -5.99, -10.143], [-9.981, -10.088, -10.14], [-2.062, -5.991, -10.132], [-6.353, -2.016, -9.594], [-1.643, -2.001, -9.592], [-6.011, -8.029, -8.644], [-10.019, -8.029, -8.638], [-6.04, -4.084, -8.466], [-1.966, -4.072, -8.466], [-10.044, -11.966, -8.44], [-5.983, -11.956, -8.442], [-8.012, -7.992, -7.206], [-4.007, -8.041, -7.206], [-4.003, -4.022, -7.069], [-4.005, 0.02, -7.05], [-8.011, -4.042, -7.004], [-4.006, -11.984, -6.995], [-8.014, -6.061, -5.663], [-8.015, -2.006, -5.646], [-4.007, -6.052, -5.703], [-4.008, -2.007, -5.675], [-8.015, -9.971, -5.692], [-4.008, -9.966, -5.656], [-6.011, -10.018, -4.25], [-6.011, -6.011, -4.25], [-10.018, -10.018, -4.25], [-2.004, -6.011, -4.25], [-2.004, -2.004, -4.25], [-6.011, -2.004, -4.25], [-6.011, -8.014, -2.834], [-6.011, -4.007, -2.834], [-10.018, -8.014, -2.834], [-2.004, -4.007, -2.834], [-2.004, 0.0, -2.834], [-6.011, 0.0, -2.834], [0.0, 0.0, -1.417], [-4.007, -8.014, -1.417], [-4.007, 0.0, -1.417], [-8.014, -8.014, -1.417], [-8.014, -4.007, -1.417], [-4.007, -4.007, -1.417], [-4.007, -10.018, 0.0], [-4.007, -6.011, 0.0], [-8.014, -10.018, 0.0], [-8.014, -6.011, 0.0], [-8.014, -2.004, 0.0], [-4.007, -2.004, 0.0], [-6.011, -2.004, 1.417], [-10.018, -10.018, 1.417], [-2.004, -2.004, 1.417], [-6.011, -10.018, 1.417], [-6.011, -6.011, 1.417], [-2.004, -6.011, 1.417], [-6.011, 0.0, 2.834], [-10.018, -8.014, 2.834], [-2.004, 0.0, 2.834], [-6.011, -8.014, 2.834], [-6.011, -4.007, 2.834], [-2.004, -4.007, 2.834], [-4.007, -4.007, 4.25], [-4.007, 0.0, 4.25], [-8.014, -4.007, 4.25], [0.0, 0.0, 4.25], [-4.007, -8.014, 4.25], [-8.014, -8.014, 4.25], [-4.064, -1.995, 5.719], [-8.031, -10.011, 5.683], [-8.062, -1.995, 5.635], [-4.025, -10.007, 5.638], [-3.952, -6.026, 5.656], [-8.002, -6.027, 5.624], [-5.996, -6.098, 6.998], [-6.005, -9.989, 7.085], [-2.019, -2.066, 7.12], [-10.074, -9.823, 7.104], [-1.95, -5.989, 7.148], [-6.129, -1.995, 7.115], [-5.984, -4.141, 8.421], [-10.276, -11.918, 8.447], [-1.663, -3.993, 8.495], [-6.072, -11.981, 8.53], [-9.735, -7.947, 8.574], [-5.852, -8.037, 8.581], [-3.782, -3.945, 9.469], [-4.223, -0.038, 9.678], [-3.696, -7.756, 9.856], [-4.122, -11.662, 10.068], [-6.37, -5.283, 10.642], [-6.709, -8.849, 10.817], [-4.206, -2.069, 10.964], [-4.0, -5.582, 11.362], [-8.349, -1.721, 11.436], [-4.309, -9.552, 11.463], [-7.944, -6.851, 11.511], [-8.251, -10.62, 11.647], [-6.374, -3.01, 11.599], [-9.312, -4.51, 13.823], [-2.619, -2.015, 13.934], [-10.613, -11.678, 13.942], [-9.344, -9.304, 13.91], [-5.272, -6.98, 13.938], [-5.335, -11.72, 13.952], [-5.23, -2.119, 13.946], [-6.59, -4.496, 13.967], [-2.558, -6.884, 14.0], [-7.979, -2.052, 14.012], [-3.893, -4.589, 14.026], [-3.968, -9.339, 14.065], [-7.95, -6.871, 14.069], [-6.64, -9.233, 14.079], [-7.943, -11.663, 14.094], [-5.948, -3.293, 16.312], [-9.964, -10.512, 16.379], [-8.623, -3.29, 16.246], [-1.954, -0.892, 16.39], [-1.937, -5.7, 16.407], [-5.951, -8.1, 16.397], [-7.31, -0.918, 16.284], [-3.272, -3.332, 16.28], [-4.592, -5.68, 16.289], [-4.604, -10.501, 16.311], [-7.3, -5.72, 16.317], [-3.291, -8.132, 16.321], [-8.621, -8.081, 16.325], [-7.302, -10.542, 16.338], [-4.618, -0.867, 16.327], [-10.618, -11.682, 18.67], [-6.605, -9.274, 18.689], [-2.599, -6.868, 18.688], [-6.605, -4.46, 18.662], [-2.601, -2.071, 18.673], [-9.305, -9.34, 18.684], [-5.292, -6.926, 18.684], [-9.298, -4.522, 18.677], [-5.297, -2.13, 18.669], [-5.298, -11.75, 18.684], [-7.952, -6.899, 18.684], [-3.955, -4.49, 18.673], [-7.952, -2.098, 18.67], [-7.962, -11.713, 18.687], [-3.95, -9.306, 18.687], [-4.605, -0.869, 21.022], [-4.604, -10.483, 21.018], [-8.611, -8.07, 21.016], [-4.603, -5.666, 21.02], [-8.612, -3.271, 21.022], [-7.3, -10.548, 21.021], [-3.293, -8.134, 21.022], [-7.297, -5.727, 21.019], [-3.289, -3.327, 21.024], [-7.301, -0.931, 21.012], [-5.951, -8.103, 21.017], [-1.947, -5.696, 21.015], [-5.953, -3.299, 21.019], [-1.947, -0.898, 21.016], [-9.962, -10.513, 21.014]]}, "structure_relaxed_in_r2scan": {"lattice_angstrom": [[-8.015, 0.0, 0.0], [-4.007, -12.022, 0.0], [2.049, -1.283, 39.519]], "species": ["Ge", "Ge", "Ge", "Ge", "Ge", "Ge", "Ge", "Ge", "Ge", "Ge", "W", "W", "W", "W", "W", "W", "W", "W", "W", "W", "Ge", "Ge", "Ge", "Ge", "Ge", "Ge", "Ge", "Ge", "Ge", "Ge", "Se", "Se", "Se", "Se", "Se", "Zn", "Zn", "Zn", "Zn", "Zn", "Zn", "Se", "Se", "Se", "Se", "Se", "Se", "Zn", "Zn", "Zn", "Zn", "Zn", "Zn", "Se", "Se", "Se", "Se", "Se", "Se", "Zn", "Zn", "Zn", "Zn", "Zn", "Zn", "Se", "Se", "Se", "Se", "Se", "Se", "Zn", "Zn", "Zn", "Zn", "Zn", "Zn", "Se", "Se", "Se", "Se", "Se", "Se", "Zn", "Zn", "Zn", "Zn", "Zn", "Zn", "Se", "Se", "Se", "Se", "Se", "Se", "Zn", "Zn", "Zn", "Zn", "Zn", "Zn", "Se", "Se", "Se", "Se", "Se", "Se", "Zn", "Zn", "Zn", "Zn", "Zn", "Zn", "Se", "Se", "Se", "Se", "Se", "Se", "Zn", "Zn", "Zn", "Zn", "Zn", "Zn", "Se", "Se", "Se", "Se", "Se", "Se", "Ge", "Ge", "Ge", "Ge", "Ge", "Ge", "Ge", "Ge", "Ge", "Ge", "W", "W", "W", "W", "Ge", "W", "W", "W", "Ge", "W", "W", "W", "Ge", "Ge", "Ge", "Ge", "Ge", "Ge", "Ge", "Ge", "Ge", "Ge", "Ge", "Ge", "Ge", "Ge", "Ge", "Ge", "Ge", "Ge", "Ge", "W", "W", "W", "W", "W", "Ge", "Ge", "Ge", "Ge", "Ge", "Ge", "Ge", "Ge", "Ge", "Ge", "W", "W", "W", "W", "W"], "cartesian_positions_angstrom": [[-3.337, -8.032, -16.129], [-8.672, -8.003, -16.133], [-4.666, -10.411, -16.114], [-7.344, -0.831, -16.129], [-7.342, -5.624, -16.105], [-8.679, -3.207, -16.116], [-7.345, -10.443, -16.105], [-4.662, -5.592, -16.1], [-4.666, -0.808, -16.086], [-3.328, -3.209, -16.076], [-6.004, -8.021, -16.186], [-1.996, -5.615, -16.194], [-10.016, -10.426, -16.177], [-2.001, -0.812, -16.187], [-5.998, -3.207, -16.165], [-8.013, -6.785, -13.869], [-4.004, -9.248, -13.858], [-8.016, -2.015, -13.891], [-7.991, -11.571, -13.851], [-4.001, -4.472, -13.847], [-2.632, -6.787, -13.787], [-9.373, -9.247, -13.78], [-10.627, -11.628, -13.791], [-5.358, -11.685, -13.78], [-6.672, -9.132, -13.753], [-5.341, -6.899, -13.755], [-9.387, -4.415, -13.75], [-6.66, -4.349, -13.74], [-5.35, -2.115, -13.676], [-2.658, -1.905, -13.662], [-3.994, -9.577, -11.349], [-8.03, -6.489, -11.342], [-8.002, -1.722, -11.297], [-4.013, -5.038, -11.282], [-8.01, -11.03, -11.284], [-6.056, -10.064, -10.107], [-5.969, -6.0, -10.117], [-9.955, -10.069, -10.102], [-2.066, -5.996, -10.108], [-6.343, -2.024, -9.62], [-1.645, -1.994, -9.608], [-6.009, -8.024, -8.637], [-10.019, -8.025, -8.632], [-6.033, -4.081, -8.467], [-1.978, -4.063, -8.474], [-10.029, -11.977, -8.448], [-5.993, -11.959, -8.439], [-8.014, -8.0, -7.196], [-4.007, -8.034, -7.193], [-4.003, -4.019, -7.06], [-4.008, 0.014, -7.037], [-8.015, -4.041, -7.011], [-4.0, -11.987, -7.005], [-8.014, -6.057, -5.671], [-8.014, -2.006, -5.655], [-4.006, -6.05, -5.701], [-4.007, -2.009, -5.67], [-8.014, -9.974, -5.691], [-4.006, -9.972, -5.665], [-6.011, -10.018, -4.25], [-6.011, -6.011, -4.25], [-10.018, -10.018, -4.25], [-2.004, -6.011, -4.25], [-2.004, -2.004, -4.25], [-6.011, -2.004, -4.25], [-6.011, -8.014, -2.834], [-6.011, -4.007, -2.834], [-10.018, -8.014, -2.834], [-2.004, -4.007, -2.834], [-2.004, 0.0, -2.834], [-6.011, 0.0, -2.834], [0.0, 0.0, -1.417], [-4.007, -8.014, -1.417], [-4.007, 0.0, -1.417], [-8.014, -8.014, -1.417], [-8.014, -4.007, -1.417], [-4.007, -4.007, -1.417], [-4.007, -10.018, 0.0], [-4.007, -6.011, 0.0], [-8.014, -10.018, 0.0], [-8.014, -6.011, 0.0], [-8.014, -2.004, 0.0], [-4.007, -2.004, 0.0], [-6.011, -2.004, 1.417], [-10.018, -10.018, 1.417], [-2.004, -2.004, 1.417], [-6.011, -10.018, 1.417], [-6.011, -6.011, 1.417], [-2.004, -6.011, 1.417], [-6.011, 0.0, 2.834], [-10.018, -8.014, 2.834], [-2.004, 0.0, 2.834], [-6.011, -8.014, 2.834], [-6.011, -4.007, 2.834], [-2.004, -4.007, 2.834], [-4.007, -4.007, 4.25], [-4.007, 0.0, 4.25], [-8.014, -4.007, 4.25], [0.0, 0.0, 4.25], [-4.007, -8.014, 4.25], [-8.014, -8.014, 4.25], [-4.043, -1.996, 5.716], [-8.031, -10.011, 5.682], [-8.056, -1.997, 5.647], [-4.012, -10.01, 5.643], [-3.942, -6.027, 5.658], [-8.005, -6.027, 5.626], [-5.992, -6.084, 6.984], [-6.0, -9.993, 7.068], [-2.014, -2.09, 7.138], [-10.062, -9.834, 7.107], [-1.948, -6.001, 7.154], [-6.102, -1.979, 7.098], [-5.97, -4.121, 8.402], [-10.238, -11.926, 8.47], [-1.655, -4.021, 8.523], [-6.057, -11.981, 8.515], [-9.746, -7.962, 8.589], [-5.872, -8.031, 8.552], [-3.78, -3.981, 9.496], [-4.182, -0.047, 9.697], [-3.735, -7.766, 9.827], [-4.115, -11.67, 10.044], [-6.41, -5.18, 10.606], [-6.687, -8.786, 10.807], [-4.087, -2.072, 10.982], [-4.072, -5.665, 11.407], [-8.312, -1.705, 11.447], [-4.33, -9.597, 11.437], [-7.946, -6.787, 11.475], [-8.17, -10.574, 11.672], [-6.295, -2.957, 11.681], [-9.339, -4.521, 13.863], [-2.65, -1.967, 13.854], [-10.584, -11.638, 13.969], [-9.35, -9.27, 13.783], [-5.265, -6.985, 13.898], [-5.32, -11.756, 13.961], [-5.241, -2.143, 13.975], [-6.628, -4.488, 13.944], [-2.576, -6.85, 13.988], [-7.998, -2.049, 14.028], [-3.92, -4.593, 14.063], [-3.982, -9.34, 14.036], [-7.954, -6.866, 14.032], [-6.634, -9.229, 14.042], [-7.924, -11.662, 14.099], [-5.97, -3.29, 16.322], [-9.972, -10.508, 16.356], [-8.644, -3.286, 16.254], [-1.952, -0.89, 16.384], [-1.945, -5.693, 16.392], [-5.959, -8.095, 16.396], [-7.305, -0.913, 16.291], [-3.284, -3.309, 16.27], [-4.614, -5.688, 16.288], [-4.618, -10.49, 16.295], [-7.308, -5.722, 16.3], [-3.29, -8.126, 16.295], [-8.632, -8.088, 16.295], [-7.31, -10.523, 16.317], [-4.614, -0.87, 16.328], [-10.623, -11.673, 18.667], [-6.611, -9.27, 18.679], [-2.607, -6.863, 18.682], [-6.614, -4.462, 18.666], [-2.604, -2.064, 18.672], [-9.315, -9.335, 18.679], [-5.304, -6.931, 18.684], [-9.313, -4.524, 18.675], [-5.307, -2.131, 18.671], [-5.306, -11.748, 18.676], [-7.964, -6.9, 18.692], [-3.964, -4.484, 18.683], [-7.956, -2.102, 18.69], [-7.968, -11.706, 18.688], [-3.95, -9.306, 18.694], [-4.611, -0.858, 21.027], [-4.608, -10.473, 21.025], [-8.618, -8.064, 21.022], [-4.61, -5.66, 21.03], [-8.619, -3.262, 21.028], [-7.309, -10.543, 21.026], [-3.301, -8.132, 21.028], [-7.309, -5.728, 21.021], [-3.3, -3.326, 21.032], [-7.309, -0.924, 21.022], [-5.957, -8.097, 21.02], [-1.958, -5.696, 21.018], [-5.958, -3.296, 21.02], [-1.954, -0.884, 21.016], [-9.964, -10.514, 21.015]]}}, {"contact_face": "(110)", "contact_strains_percent": [2.3, -2.0], "area_angstrom2": 96.3, "formula": "Ge60Se54W29Zn48", "electron_barrier_eV": 1.12, "hole_barrier_eV": 1.17, "interface_energy_J_per_m2": 1.44, "k_mesh": [4, 2, 1], "largest_force_eV_per_angstrom": 0.084, "relaxation_settled": true, "thickest_mixed_layer_angstrom": 0.0, "contact_atoms": 89, "contact_atoms_over_3.6_angstrom_from_the_semiconductors": 62, "structure_from_the_learned_potential": {"lattice_angstrom": [[-8.015, 0.0, 0.0], [-4.007, -12.022, 0.0], [-0.018, -5.625, 39.12]], "species": ["Ge", "Ge", "Ge", "Ge", "Ge", "Ge", "Ge", "Ge", "W", "W", "Ge", "Ge", "W", "W", "W", "W", "W", "W", "W", "Ge", "Ge", "Ge", "Ge", "Ge", "Ge", "Ge", "Ge", "Ge", "W", "Ge", "Se", "Se", "Se", "Se", "Se", "Se", "Zn", "Zn", "Zn", "Zn", "Zn", "Zn", "Se", "Se", "Se", "Se", "Se", "Se", "Zn", "Zn", "Zn", "Zn", "Zn", "Zn", "Se", "Se", "Se", "Se", "Se", "Se", "Zn", "Zn", "Zn", "Zn", "Zn", "Zn", "Se", "Se", "Se", "Se", "Se", "Se", "Zn", "Zn", "Zn", "Zn", "Zn", "Zn", "Se", "Se", "Se", "Se", "Se", "Se", "Zn", "Zn", "Zn", "Zn", "Zn", "Zn", "Se", "Se", "Se", "Se", "Se", "Se", "Zn", "Zn", "Zn", "Zn", "Zn", "Zn", "Se", "Se", "Se", "Se", "Se", "Se", "Zn", "Zn", "Zn", "Zn", "Zn", "Zn", "Se", "Se", "Se", "Se", "Se", "Se", "Zn", "Zn", "Zn", "Zn", "Zn", "Zn", "Se", "Se", "Se", "Se", "Se", "Se", "Ge", "Ge", "Ge", "Ge", "Ge", "Ge", "Ge", "Ge", "Ge", "Ge", "W", "W", "W", "W", "W", "W", "Ge", "Ge", "W", "W", "W", "Ge", "Ge", "Ge", "Ge", "Ge", "Ge", "Ge", "Ge", "Ge", "Ge", "Ge", "Ge", "Ge", "Ge", "Ge", "Ge", "Ge", "Ge", "W", "W", "W", "W", "W", "Ge", "Ge", "Ge", "Ge", "Ge", "Ge", "Ge", "Ge", "Ge", "Ge", "W", "W", "W", "W", "W"], "cartesian_positions_angstrom": [[-5.319, -3.189, -16.029], [-1.311, -0.81, -16.037], [-6.672, -0.811, -16.037], [-2.665, -3.186, -16.031], [-9.318, -10.415, -16.024], [-9.318, -5.609, -16.011], [-6.682, -5.609, -16.012], [-6.684, -10.412, -16.027], [-3.991, -0.799, -16.103], [-7.998, -3.2, -16.093], [-5.292, -8.013, -15.908], [-2.691, -8.012, -15.905], [-7.999, -8.008, -16.019], [-3.993, -5.595, -16.011], [-3.993, -10.422, -16.026], [-3.99, -3.111, -13.796], [-7.996, -0.88, -13.799], [-8.0, -5.6, -13.74], [-8.001, -10.42, -13.75], [-5.336, -5.509, -13.662], [-10.667, -10.513, -13.678], [-5.338, -10.514, -13.677], [-2.649, -5.508, -13.67], [-6.689, -3.214, -13.672], [-2.684, -0.783, -13.677], [-1.293, -3.21, -13.67], [-5.3, -0.783, -13.672], [-6.683, -8.013, -13.592], [-3.989, -8.014, -13.566], [-9.317, -8.012, -13.582], [-4.008, -9.682, -11.431], [-4.01, -6.348, -11.435], [-8.015, -1.272, -11.259], [-4.007, -2.733, -11.257], [-8.014, -5.731, -11.233], [-8.013, -10.303, -11.239], [-2.006, -1.998, -10.027], [-6.015, -2.003, -10.028], [-6.007, -6.045, -9.907], [-6.003, -9.987, -9.915], [-10.026, -9.99, -9.916], [-10.027, -6.037, -9.91], [-2.008, -0.004, -8.52], [-1.996, -3.998, -8.52], [-6.004, -0.005, -8.521], [-6.014, -4.0, -8.522], [-6.009, -8.016, -8.471], [-10.019, -8.014, -8.475], [0.002, -0.03, -7.108], [-4.004, -3.975, -7.108], [-8.011, -4.028, -7.096], [-8.012, -11.998, -7.097], [-4.005, -8.014, -7.052], [-8.014, -8.014, -7.057], [-8.015, -6.013, -5.654], [-8.015, -2.022, -5.671], [-4.007, -5.988, -5.673], [-4.008, -1.984, -5.672], [-8.015, -10.014, -5.654], [-4.007, -10.04, -5.672], [-6.011, -10.018, -4.25], [-6.011, -6.011, -4.25], [-10.018, -10.018, -4.25], [-2.004, -6.011, -4.25], [-2.004, -2.004, -4.25], [-6.011, -2.004, -4.25], [-6.011, -8.014, -2.834], [-6.011, -4.007, -2.834], [-10.018, -8.014, -2.834], [-2.004, -4.007, -2.834], [-2.004, 0.0, -2.834], [-6.011, 0.0, -2.834], [0.0, 0.0, -1.417], [-4.007, -8.014, -1.417], [-4.007, 0.0, -1.417], [-8.014, -8.014, -1.417], [-8.014, -4.007, -1.417], [-4.007, -4.007, -1.417], [-4.007, -10.018, 0.0], [-4.007, -6.011, 0.0], [-8.014, -10.018, 0.0], [-8.014, -6.011, 0.0], [-8.014, -2.004, 0.0], [-4.007, -2.004, 0.0], [-6.011, -2.004, 1.417], [-10.018, -10.018, 1.417], [-2.004, -2.004, 1.417], [-6.011, -10.018, 1.417], [-6.011, -6.011, 1.417], [-2.004, -6.011, 1.417], [-6.011, 0.0, 2.834], [-10.018, -8.014, 2.834], [-2.004, 0.0, 2.834], [-6.011, -8.014, 2.834], [-6.011, -4.007, 2.834], [-2.004, -4.007, 2.834], [-4.007, -4.007, 4.25], [-4.007, 0.0, 4.25], [-8.014, -4.007, 4.25], [0.0, 0.0, 4.25], [-4.007, -8.014, 4.25], [-8.014, -8.014, 4.25], [-4.006, -2.016, 5.663], [-8.011, -10.022, 5.659], [-8.019, -2.006, 5.687], [-4.009, -10.016, 5.658], [-4.01, -5.998, 5.662], [-8.013, -6.009, 5.688], [-10.017, -10.019, 7.061], [-6.009, -10.019, 7.072], [-2.021, -5.988, 7.088], [-2.021, -2.018, 7.099], [-5.997, -2.026, 7.088], [-5.994, -5.998, 7.099], [-5.97, -8.02, 8.492], [-2.038, 0.002, 8.494], [-5.993, -0.006, 8.471], [-10.037, -8.011, 8.472], [-2.017, -4.006, 8.564], [-6.016, -4.009, 8.564], [-8.007, -7.813, 9.813], [-8.021, -0.198, 9.826], [-8.025, -4.005, 9.975], [-8.034, -11.81, 9.967], [-3.983, -8.229, 9.978], [-4.018, -4.003, 10.044], [-4.012, -6.176, 11.256], [-4.014, -1.836, 11.265], [-3.856, -10.372, 11.312], [-8.075, -9.668, 11.296], [-8.023, -5.954, 11.481], [-8.025, -2.064, 11.49], [-9.377, -6.566, 13.614], [-6.664, -1.483, 13.645], [-1.357, -1.53, 13.657], [-6.668, -6.503, 13.646], [-5.349, -8.764, 13.641], [-9.331, -11.276, 13.705], [-6.674, -11.294, 13.651], [-10.718, -8.786, 13.728], [-5.333, -4.008, 13.731], [-2.692, -4.021, 13.728], [-4.018, -6.418, 13.754], [-4.009, -1.602, 13.764], [-8.013, -9.013, 13.786], [-4.018, -11.053, 13.807], [-8.017, -1.602, 15.981], [-8.019, -6.43, 15.965], [-6.742, -4.013, 15.932], [-9.292, -4.018, 15.924], [-4.011, -4.013, 16.072], [-8.02, -11.23, 16.15], [-4.008, -8.822, 16.133], [-6.686, -8.864, 16.018], [-10.709, -11.2, 16.054], [-5.347, -11.2, 16.033], [-9.333, -8.858, 16.041], [-2.692, -6.43, 16.044], [-2.695, -1.593, 16.063], [-5.329, -1.594, 16.063], [-5.328, -6.438, 16.045], [-5.337, -4.014, 18.367], [-9.323, -6.41, 18.372], [-5.325, -8.825, 18.402], [-9.334, -11.235, 18.423], [-1.307, -1.618, 18.402], [-2.685, -4.012, 18.365], [-6.715, -6.412, 18.369], [-10.712, -8.822, 18.406], [-6.704, -11.233, 18.421], [-6.716, -1.619, 18.405], [-8.017, -4.012, 18.393], [-4.011, -6.412, 18.387], [-8.015, -8.801, 18.388], [-4.012, -11.252, 18.4], [-4.01, -1.618, 18.414], [-5.324, -6.416, 20.719], [-9.328, -8.825, 20.73], [-5.316, -11.238, 20.765], [-5.326, -1.618, 20.77], [-9.324, -4.013, 20.742], [-2.697, -6.415, 20.72], [-6.706, -8.824, 20.732], [-10.721, -11.237, 20.765], [-2.696, -1.617, 20.77], [-6.712, -4.014, 20.743], [-8.016, -6.412, 20.727], [-4.009, -8.836, 20.732], [-8.017, -11.23, 20.755], [-8.017, -1.614, 20.779], [-4.01, -4.013, 20.74]]}, "structure_relaxed_in_r2scan": {"lattice_angstrom": [[-8.015, 0.0, 0.0], [-4.007, -12.022, 0.0], [-0.005, -5.613, 39.156]], "species": ["Ge", "Ge", "Ge", "Ge", "Ge", "Ge", "Ge", "Ge", "W", "W", "Ge", "Ge", "W", "W", "W", "W", "W", "W", "W", "Ge", "Ge", "Ge", "Ge", "Ge", "Ge", "Ge", "Ge", "Ge", "W", "Ge", "Se", "Se", "Se", "Se", "Se", "Se", "Zn", "Zn", "Zn", "Zn", "Zn", "Zn", "Se", "Se", "Se", "Se", "Se", "Se", "Zn", "Zn", "Zn", "Zn", "Zn", "Zn", "Se", "Se", "Se", "Se", "Se", "Se", "Zn", "Zn", "Zn", "Zn", "Zn", "Zn", "Se", "Se", "Se", "Se", "Se", "Se", "Zn", "Zn", "Zn", "Zn", "Zn", "Zn", "Se", "Se", "Se", "Se", "Se", "Se", "Zn", "Zn", "Zn", "Zn", "Zn", "Zn", "Se", "Se", "Se", "Se", "Se", "Se", "Zn", "Zn", "Zn", "Zn", "Zn", "Zn", "Se", "Se", "Se", "Se", "Se", "Se", "Zn", "Zn", "Zn", "Zn", "Zn", "Zn", "Se", "Se", "Se", "Se", "Se", "Se", "Zn", "Zn", "Zn", "Zn", "Zn", "Zn", "Se", "Se", "Se", "Se", "Se", "Se", "Ge", "Ge", "Ge", "Ge", "Ge", "Ge", "Ge", "Ge", "Ge", "Ge", "W", "W", "W", "W", "W", "W", "Ge", "Ge", "W", "W", "W", "Ge", "Ge", "Ge", "Ge", "Ge", "Ge", "Ge", "Ge", "Ge", "Ge", "Ge", "Ge", "Ge", "Ge", "Ge", "Ge", "Ge", "Ge", "W", "W", "W", "W", "W", "Ge", "Ge", "Ge", "Ge", "Ge", "Ge", "Ge", "Ge", "Ge", "Ge", "W", "W", "W", "W", "W"], "cartesian_positions_angstrom": [[-5.325, -3.189, -16.055], [-1.318, -0.81, -16.068], [-6.69, -0.807, -16.07], [-2.683, -3.186, -16.054], [-9.329, -10.405, -16.061], [-9.332, -5.621, -16.036], [-6.693, -5.618, -16.04], [-6.69, -10.406, -16.055], [-4.004, -0.791, -16.151], [-8.011, -3.208, -16.142], [-5.299, -8.016, -15.921], [-2.709, -8.011, -15.924], [-8.012, -8.013, -16.036], [-4.004, -5.576, -16.042], [-4.004, -10.447, -16.064], [-4.005, -3.049, -13.786], [-8.01, -0.944, -13.805], [-8.011, -5.599, -13.76], [-8.012, -10.423, -13.775], [-5.342, -5.516, -13.65], [-10.683, -10.495, -13.672], [-5.335, -10.537, -13.653], [-2.672, -5.485, -13.644], [-6.715, -3.212, -13.742], [-2.716, -0.767, -13.746], [-1.286, -3.227, -13.74], [-5.302, -0.78, -13.748], [-6.729, -8.014, -13.589], [-4.004, -8.025, -13.521], [-9.293, -8.011, -13.588], [-3.996, -9.674, -11.45], [-4.02, -6.365, -11.462], [-8.014, -1.25, -11.24], [-4.002, -2.757, -11.232], [-8.017, -5.436, -11.22], [-8.01, -10.588, -11.229], [-1.998, -2.003, -10.005], [-6.012, -2.005, -10.012], [-6.062, -6.001, -9.919], [-6.047, -10.046, -9.928], [-9.968, -10.033, -9.927], [-9.981, -5.984, -9.923], [-1.999, -0.016, -8.482], [-2.007, -3.99, -8.48], [-6.014, -0.013, -8.489], [-6.005, -3.995, -8.487], [-6.018, -8.023, -8.536], [-10.012, -8.01, -8.538], [0.003, -0.02, -7.075], [-4.009, -3.986, -7.073], [-8.012, -4.022, -7.083], [-8.016, -12.008, -7.085], [-4.007, -8.015, -7.098], [-8.016, -8.015, -7.086], [-8.014, -6.022, -5.664], [-8.014, -2.019, -5.657], [-4.007, -6.013, -5.676], [-4.008, -1.987, -5.657], [-8.015, -10.008, -5.665], [-4.007, -10.017, -5.676], [-6.011, -10.018, -4.25], [-6.011, -6.011, -4.25], [-10.018, -10.018, -4.25], [-2.004, -6.011, -4.25], [-2.004, -2.004, -4.25], [-6.011, -2.004, -4.25], [-6.011, -8.014, -2.834], [-6.011, -4.007, -2.834], [-10.018, -8.014, -2.834], [-2.004, -4.007, -2.834], [-2.004, 0.0, -2.834], [-6.011, 0.0, -2.834], [0.0, 0.0, -1.417], [-4.007, -8.014, -1.417], [-4.007, 0.0, -1.417], [-8.014, -8.014, -1.417], [-8.014, -4.007, -1.417], [-4.007, -4.007, -1.417], [-4.007, -10.018, 0.0], [-4.007, -6.011, 0.0], [-8.014, -10.018, 0.0], [-8.014, -6.011, 0.0], [-8.014, -2.004, 0.0], [-4.007, -2.004, 0.0], [-6.011, -2.004, 1.417], [-10.018, -10.018, 1.417], [-2.004, -2.004, 1.417], [-6.011, -10.018, 1.417], [-6.011, -6.011, 1.417], [-2.004, -6.011, 1.417], [-6.011, 0.0, 2.834], [-10.018, -8.014, 2.834], [-2.004, 0.0, 2.834], [-6.011, -8.014, 2.834], [-6.011, -4.007, 2.834], [-2.004, -4.007, 2.834], [-4.007, -4.007, 4.25], [-4.007, 0.0, 4.25], [-8.014, -4.007, 4.25], [0.0, 0.0, 4.25], [-4.007, -8.014, 4.25], [-8.014, -8.014, 4.25], [-4.006, -2.013, 5.659], [-8.015, -10.022, 5.66], [-8.014, -2.005, 5.682], [-4.007, -10.015, 5.66], [-4.008, -6.002, 5.66], [-8.015, -6.009, 5.683], [-10.018, -10.02, 7.073], [-6.011, -10.021, 7.072], [-2.021, -6.004, 7.089], [-2.019, -2.011, 7.089], [-5.994, -2.011, 7.088], [-5.995, -6.004, 7.09], [-5.988, -8.018, 8.488], [-2.025, -0.001, 8.49], [-5.984, -0.001, 8.49], [-10.046, -8.017, 8.487], [-2.019, -4.006, 8.537], [-5.995, -4.006, 8.536], [-8.016, -7.844, 9.843], [-8.011, -0.178, 9.849], [-8.014, -4.003, 9.92], [-8.01, -11.852, 9.979], [-4.009, -8.19, 9.977], [-4.007, -4.004, 10.029], [-4.016, -6.146, 11.242], [-4.003, -1.869, 11.254], [-3.994, -10.311, 11.305], [-8.031, -9.73, 11.301], [-8.012, -5.937, 11.436], [-8.018, -2.08, 11.451], [-9.35, -6.533, 13.58], [-6.681, -1.486, 13.6], [-1.331, -1.485, 13.611], [-6.685, -6.525, 13.593], [-5.311, -8.728, 13.716], [-9.312, -11.313, 13.74], [-6.717, -11.312, 13.724], [-10.73, -8.726, 13.727], [-5.302, -4.001, 13.651], [-2.714, -4.006, 13.652], [-4.012, -6.406, 13.779], [-4.006, -1.604, 13.794], [-8.016, -9.049, 13.786], [-4.01, -10.992, 13.795], [-8.014, -1.593, 15.994], [-8.017, -6.416, 15.976], [-6.735, -4.002, 15.878], [-9.296, -4.005, 15.878], [-4.008, -4.003, 16.034], [-8.016, -11.233, 16.134], [-4.01, -8.805, 16.125], [-6.692, -8.833, 16.034], [-10.703, -11.206, 16.051], [-5.334, -11.204, 16.045], [-9.338, -8.831, 16.038], [-2.682, -6.403, 16.044], [-2.682, -1.603, 16.067], [-5.336, -1.604, 16.068], [-5.334, -6.406, 16.045], [-5.329, -4.002, 18.352], [-9.318, -6.394, 18.373], [-5.318, -8.817, 18.404], [-9.326, -11.222, 18.422], [-1.303, -1.613, 18.408], [-2.688, -4.0, 18.351], [-6.715, -6.396, 18.371], [-10.715, -8.816, 18.405], [-6.706, -11.224, 18.422], [-6.714, -1.614, 18.411], [-8.016, -3.996, 18.392], [-4.009, -6.392, 18.381], [-8.017, -8.786, 18.39], [-4.008, -11.258, 18.41], [-4.009, -1.616, 18.408], [-5.319, -6.404, 20.719], [-9.325, -8.813, 20.732], [-5.311, -11.226, 20.772], [-5.321, -1.607, 20.784], [-9.319, -4.004, 20.739], [-2.698, -6.403, 20.721], [-6.707, -8.812, 20.731], [-10.72, -11.224, 20.77], [-2.696, -1.607, 20.785], [-6.714, -4.005, 20.74], [-8.016, -6.399, 20.712], [-4.01, -8.831, 20.72], [-8.016, -11.231, 20.75], [-8.016, -1.6, 20.776], [-4.008, -3.994, 20.726]]}}], "notes_on_the_results": {"notes": ["in cells 1 and 2 the two interfaces together are rich in the semiconductor's anions, as the search could choose among a face's endings and add atoms; a real contact with fewer to draw on could have another barrier", "the search could add or remove atoms at the chemical potentials given, as if from a reservoir, and the interface energy includes what that gained; had the two crystals been their only source, with pure elements left over, the same cells would give 1.93 J/m², or less if those elements reacted in turn", "the calculated gap is 0.2 to 0.4 eV narrower than the measured one"]}, "run_times": ["structure search with the learned potential PET-MAD, 4 runs (156 to 192 atoms): 718 to 970 s each on 16 vCPUs (AMD EPYC).", "r²SCAN relaxation in our DFT code, 2 runs (191 to 192 atoms): 343 to 712 s each on 60 vCPUs (AMD EPYC).", "r²SCAN single point in our DFT code (192 atoms): 540 s on 60 vCPUs (Intel Xeon).", "r²SCAN single point in our DFT code (191 atoms): 335 s on 60 vCPUs (Intel Xeon)."]}